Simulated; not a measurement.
{"formula": "InSnTe3", "space_group": "C2/m", "property": "lattice thermal conductivity", "of": {"temperature_K": 600}, "method": {"name": "the phonons' Boltzmann equation with three-phonon, four-phonon and isotope scattering but none by electrons, and wave-like tunnelling between branches, on forces from r²SCAN+rVV10", "program": "The DFT code, phono3py 4.13 and FourPhonon 1.3, with our own scripts for the force constants", "known_error": "In our tests near 300 K, some in PBEsol, crystals that were too anharmonic for this method or had imaginary modes came out at 0.3 to 4 times the measured value."}, "notes": ["The crystal is taken as perfectly ordered, and any mixing of its elements on one kind of site, as in a solid solution, would usually lower the conductivity, and greatly if their masses differ widely.", "An element's sites are numbered in the order in which the structure lists them.", "The supercells' electrons are smeared by 0.2 eV, which weakens any anomaly that comes from the Fermi surface.", "Wavevectors q are in the reciprocal axes of the conventional cell.", "The values leave out spin–orbit coupling."], "caution": "Some of these results are doubtful; see the notes after them.", "structure": {"cell": {"a": 14.084, "b": 4.138, "c": 12.654, "beta": 118}, "sites": [["In", "4i", 0.1629, 0, 0.3106], ["Sn", "4i", 0.1786, 0, 0.8271], ["Te", "4i", 0.1532, 0, 0.0689], ["Te", "4i", 0.1757, 0, 0.591], ["Te", "4i", 0.5005, 0, 0.2741]], "relaxed_in": "r²SCAN+rVV10", "starting_structure": "a calculated one from the Alexandria database"}, "values": {"conductivity_W_per_m_K": null}, "ground_state": {"method": "r²SCAN+rVV10", "program": "dft", "energy_above_hull_meV_per_atom": 74, "magnetic_order": "none"}, "notes_on_the_results": {"notes": ["The conductivity isn't settled, since in displacements as large as thermal motion's at 600 K the cubic forces are 36.1% of the harmonic ones, and we trust force constants of the lattice at rest only up to 30%. The fitted force constants give no imaginary phonon.", "Its phonons' widths are on average 24.4% of their frequencies, counting none as over 100%, where we trust this perturbation theory only up to 8%. Without four-phonon scattering, whose calculated rates are unsure once they are so high, the mean width would be 15.7%. Much of the heat would pass by tunnelling between modes, which this method overestimates in a crystal of weakly bound layers, chains or molecules. The solution itself came to 0.31 W/(m K), as a mean over directions. That and the figures below may be far off, and count as no values. In our tests, crystals that were too anharmonic mostly came out at 0.4 to 0.9 times their measured conductivities, but CuI at 4 times. The force constants were fitted to the forces in 142 randomly displaced supercells, without the long-range forces of Born charges, which need a gap.", "By direction, the solution came to 0.27 W/(m K) along a, 0.44 along b and 0.22 along c, and its principal values are 0.20, 0.27 and 0.44. The lowest lies 3° from the normal to a and b. The lowest isn't settled, since much of it is tunnelling between modes, which this method overestimates across weakly bound layers or chains.", "In r²SCAN+rVV10 the crystal has no gap, or one of under 0.1 eV. Heat that electrons carry, which is most of a good metal's, is left out, and so is their scattering of phonons. In our test, InAs, InSb and black phosphorus, whose calculated gaps are under 0.1 eV, came within 13% of their measured conductivities. Cu, TiC and θ-TaN came within 15% of the lattice's part in published calculations that have that scattering, but W was 4 times as high. Al was about 2 to 3.5 times as high as published even without it. TiN, HfN, TaC and NbC, which were checked for their high values, were 4 to 9 times as high as published lattice parts.", "The heat capacity is 1.27 MJ/(m³ K). In displacements as large as classical thermal motion's, the cubic forces are 36% of the harmonic ones. The strongest bonds set that figure, which says little of a loosely held atom. Over all the modes, most of which carry little heat, the phonons' widths are on average 24.4% of their frequencies, and would be 15.7% without four-phonon scattering. Four-phonon collisions make 34% of the scattering of those that carry the heat.", "Half of the heat is carried by phonons below 33 cm⁻¹, and nine tenths below 99, in a spectrum that reaches 169. Half is carried by free paths of over 1.4 nm, in modes that hold 2.0% of the heat capacity. Half is carried by phonons that are faster than 1.3 km/s, and half by those that live longer than 1.0 ps. These medians follow whichever modes still carry the heat, so more scattering can raise them.", "By frequency, in steps of 20 cm⁻¹ from zero, the shares of the heat are 32, 25, 21, 8, 4, 3 and 2%, with 4% above 140. By branch, counted from the lowest at each wavevector, the first 6 carry 13, 24, 8, 4, 6 and 5%, and the other 24 together 39%.", "These are the 8 modes with the largest shares of the heat on this mesh of 950 wavevectors, each with its number of equivalent wavevectors, its frequency, speed and lifetime, and their joint share: branch 2 at q = (0, 1/19, 0), ×2, 7 cm⁻¹, 1.6 km/s, 36 ps, 3.3%; branch 2 at q = (0, 0, 1/5), ×2, 7 cm⁻¹, 1.2 km/s, 33 ps, 2.3%; branch 2 at q = (1/5, 0, 0), ×2, 8 cm⁻¹, 1.5 km/s, 19 ps, 2.0%; branch 2 at q = (1/5, 1/19, −1/5), ×4, 10 cm⁻¹, 1.6 km/s, 8.1 ps, 1.6%; branch 1 at q = (1/5, 0, 0), ×2, 6 cm⁻¹, 1.4 km/s, 16 ps, 1.4%; branch 1 at q = (0, 0, 1/5), ×2, 6 cm⁻¹, 1.6 km/s, 8.6 ps, 1.0%; branch 1 at q = (1/5, 1/19, 0), ×4, 9 cm⁻¹, 1.4 km/s, 7.0 ps, 1.0%; branch 1 at q = (0, 1/19, 0), ×2, 4 cm⁻¹, 1.2 km/s, 17 ps, 0.9%. The modes nearest Γ also stand for the longer waves that the mesh misses, so their shares, and those of the lowest frequencies, depend on the mesh. The four-phonon rates are sampled at random, so the lifetime and share of a mode that is scattered mostly that way can be far off.", "It would be 28% higher without four-phonon scattering, the same with one isotope of each element, and 1% lower by relaxation times, which treat every collision as resisting the flow. Tunnelling between modes gives 63% of it, or 0.19 W/(m K), which is left out of the shares of the heat above. Our own correction for the longest sound waves, which phono3py's mesh samples poorly, gives 3% of the conductivity. In grains of 100 nm, whose walls scatter every phonon, it is 0.30 W/(m K), or 97% as much. That includes 0.19 W/(m K) of tunnelling, which was calculated again with the walls' scattering added to the modes' widths. Of the heat in those grains, tunnelling aside, half is carried below 36 cm⁻¹ and nine tenths below 105, and the lowest three branches carry 42%. Tunnelling isn't calculated again for the mean values without four-phonon scattering and with one isotope of each element, but is held at 0.19 W/(m K).", "By the fitted force constants, the lowest optical mode at Γ is 22 cm⁻¹, with 68% of its kinetic energy on Te (37% on Te3 and 23% on Te2) and 25% on In; and the lowest mode of the waves that double the cell, at q = (0, 0, 1/2), is 13 cm⁻¹, moving the atoms mostly along a, with 64% of its kinetic energy on Te (26% on Te3 and 20% on Te1), 19% on In and 16% on Sn. Under 40 cm⁻¹ the fit can be off by tens of cm⁻¹, and can hide a weak instability. A mode can be low because its atoms are heavy, so these shares needn't show which atom is held most loosely.", "At 600 K its phonons are strongly damped. Heat then also shifts their frequencies, which is left out, and can change the value by a third or more.", "A separate calculation of its harmonic spectrum, by frozen waves, found no imaginary mode at its own wavevectors.", "The remaining notes are on the crystal's structure and ground state.", "Another structure of this formula, one built by analogy with a form of InSiTe₃, in space group P-31m, lies 9 meV per atom below the crystal."]}, "run_times": {"this_property": ["Drawing of randomly displaced supercells: 1 s on 4 vCPUs (AMD EPYC).", "r²SCAN+rVV10 single point, 146 runs: from 16 s (30 atoms, 16 k-points) to 3.1 min (50 atoms, 24 k-points) on 16 vCPUs (Intel Xeon), summing to 1.9 h.", "phono3py and FourPhonon, phonon Boltzmann transport with three-phonon scattering and randomly sampled four-phonon processes, after a fit of force constants to given forces (10 atoms, 950 three-phonon q-points): 5.7 min on 16 vCPUs (AMD EPYC).", "Together these used 32 vCPU-hours."]}}